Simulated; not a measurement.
{"formula": "Ba2ZrTiO6", "space_group": "Fm-3m", "property": "barrier to an ion's migration", "of": {"ion": "O", "charge": -2, "mechanism": "vacancy", "path": "the easiest"}, "method": {"name": "r²SCAN in a supercell, on paths from nudged elastic bands in the learned potential PET-MAD", "program": "The DFT code, with UPET 0.3.1 and ASE 3.30 for the paths", "known_error": "For doubly charged ions in crystals without moments we have compared only four barriers with measurements, which plain r²SCAN missed by 0.1 to 0.3 eV, three of them too low."}, "notes": ["The barrier is the least energy, above the lowest form of one isolated vacancy, at which the hops that were found join into an endless path. The energy to make the vacancy, its binding to other defects, and zero-point motion are left out.", "The supercell has 80 atoms and repeats every 11.6 Å, with the crystal's lattice held. The vacancy is made by removing O²⁻, against a uniform background charge, so no polaron goes with it.", "The potential's own values and the size corrections come from structures that the learned potential PET-MAD relaxed and DFT didn't. The potential was trained on r²SCAN, and has no notion of charge.", "Each energy has its own size correction, for the strain between the defect and its periodic copies, which the potential finds in a cell of 320 atoms. By a sum over point charges, the charge's interaction with its copies makes the barrier too high by about 0.4 eV divided by the static permittivity, which wasn't calculated.", "Fixed settings of the search for hops, unless a run says otherwise: BFGS relaxes the defect's forms to 0.015 eV/Å or for 150 steps, whichever comes first. A band starts with 5 to 9 images between its ends, and has springs of 1 eV/Å² and the improved tangent. FIRE moves it to 0.3 eV/Å or for 25 steps, and then, with its top image climbing and looser limits for the others, to 0.04 eV/Å or for 80 steps. A band that passes a resting place is split there. A top image that hasn't settled is then moved on its own, by BFGS. A hop is given up if its ends relax to other places, if over 0.12 eV/Å is left on its top image, or if an atom jumps over 2.2 Å between images. In a larger cell BFGS relaxes each form and saddle to 0.01 eV/Å or for 110 steps, with a saddle kept from moving along its band. Any band still running 120 minutes into the search is stopped, and so is any relaxation at 180 minutes.", "Fixed settings of DFT's correction of a hop: it takes up to 10 quasi-Newton steps, which start from the potential's force constants and move no atom over 0.2 Å. They end once the next is predicted to change the energy by under 0.02 eV, or 0.06 after the last that is allowed, and that change is added. A saddle whose first forces reach 0.15 eV/Å (rms) is also tested by a step off it, if any step is left.", "The remaining notes are on the crystal's structure and ground state.", "The gap in r²SCAN is typically 20 to 30% too narrow, by our tests."], "caution": "Some of these results are doubtful; see the notes after them.", "structure": {"cell": {"a": 8.191}, "sites": [["Ba", "8c", 0.25, 0.25, 0.25], ["Zr", "4a", 0, 0, 0], ["Ti", "4b", 0.5, 0.5, 0.5], ["O", "24e", 0.2573, 0, 0]], "relaxed_in": "r²SCAN", "starting_structure": "a calculated one from the Open Quantum Materials Database"}, "values": {"barrier_eV": 0.69, "path_crosses_the_crystal": "in all three directions", "hops_calculated_in_DFT": [{"between": "two O sites", "length_Å": 2.98, "direction": "along ⟨110⟩", "saddle_above_the_lowest_form_eV": 0.68}, {"between": "two O sites", "length_Å": 2.81, "direction": "along ⟨110⟩", "saddle_above_the_lowest_form_eV": 0.69}], "neighbours_of_the_moving_ion": {"at_the_limiting_saddle": "1 Ti at 1.79 Å and 2 Ba at 2.54 Å", "nearest_other_atom_there": "O at 2.66 Å", "nearest_Ti_there_had_they_not_moved": "1.59 Å", "nearest_Ti_when_it_is_on_its_lattice_site": "1 at 1.99 Å"}, "size_correction_in_the_barrier_eV": -0.08, "by_the_learned_potential_alone": {"barrier_eV": 0.9, "energies_along_the_limiting_hop_without_size_correction_eV": [0.0, 0.28, 0.77, 0.98, 0.75, 0.26, 0.0], "limiting_hop_bows_by_Å": 0.2}}, "ground_state": {"method": "r²SCAN", "program": "dft", "energy_above_hull_meV_per_atom": 1, "magnetic_order": "none"}, "notes_on_the_results": {"notes": ["For the lowest vacancy and the other saddle, DFT's energy is that of a structure which the potential relaxed and DFT didn't, since DFT's forces on it were already small.", "On the potential's vacancy and saddle, r²SCAN found forces of 0.08 eV/Å (rms). Relaxing the saddle in r²SCAN moved atoms by up to 0.05 Å. That took 1 step for the saddle.", "In the supercell the potential has 0.98 eV for the saddle that limits its own easiest path, and on the same structures, with no atom moved, a second potential, PET-OMat, has 0.79 eV.", "The search follows a limited number of forms and hops, and can miss a lower path. Of 5 candidate hops, 2 were followed to a saddle."]}, "run_times": {"this_property": ["The learned potential PET-MAD, relaxations and nudged elastic bands for a vacancy's hops (79 atoms, at least 2 paths, minima and saddles relaxed again with 319 atoms): 3.2 min on 16 vCPUs (AMD EPYC).", "The learned potential PET-MAD, finite-difference Hessian to precondition DFT's steps, 3 runs (79 atoms): 1.8 to 2.3 min each on 4 vCPUs (AMD EPYC), summing to 6.4 min.", "r²SCAN single point, 4 runs (79 atoms, 1 k-point, charged cell): 19 to 23 s each on 4 vCPUs (AMD EPYC), summing to 87 s.", "Together these used 83 vCPU-minutes."]}}